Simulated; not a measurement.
{"material": "amorphous Al₄₇B₃₁Y₂₂ oxide", "family": "silicate glasses and oxynitrides", "design": {"base": "Al", "second": "B", "second_percent": 31, "third": "Y", "third_percent": 22, "fourth": null, "fourth_percent": 0, "nitrogen": 0}, "nominal_atomic_percent": {"Al": 18.8, "B": 12.4, "O": 60.0, "Y": 8.8}, "method": "One cell of this glass, which learned potentials quenched from the melt and DFT then relaxed. One cell's values scatter about the glass's. Springs kept the hot anions from pairing. So fast a quench leaves more disorder than a real glass has, and the composition may really crystallise or unmix. VASP then calculated the cells in r²SCAN+rVV10 at one k-point, without spin. A cell counts as relaxed if no force is over 0.15 eV/Å. A learned potential proposes how the ions follow a strain or a field, and directions in which it slides are pinned. That can leave one cell's modulus a fifth too high. The moduli are Voigt's averages, an upper bound. Neighbours are counted within 1.32 times the cation's usual distance to its three nearest anions, and their means are over the cations. The mean bond length averages each kind of bond's median. The formation energy is from the elements' crystals and molecules, whose runs had their own cutoff and k-meshes, with no correction. The electrons' responses are plain r²SCAN's. The spectrum is of independent electrons on a finer mesh, with the empty bands raised by HSE06's shift. Tauc's line is fitted where α is 30,000 to 200,000 per cm, and no gap is given where it ends well below the cells' lowest transitions. The index is at 633 nm, from ε∞ in a finite field, with that spectrum's dispersion.", "check_against_measurements": {"summary": "Against measurements on dense films and bulk glasses of oxides and oxynitrides, this method's mean error, and its root-mean-square error in a change, were: density 1% low and 5% (45 cases); Young's modulus 18% low and 21% (29 cases); index 1% high and 3% (34 cases); dielectric constant κ 3% low and 37% (76 cases); Tauc gap 13% low and 23% (31 cases, and 1 with no value). Over amorphous materials of all sorts, they were 1% high and 2% for 50 bond lengths, and 1% high and 13% for 53 coordination numbers. No formation energy or thermal conductivity was compared.", "properties": {"density": {"bar": "met", "least_change_taken_as_resolved": "12%"}, "Young's modulus": {"bar": "missed, with an error in a change of 21% (23% among films), against a bar of 11% and 64% for predicting no change", "least_change_taken_as_resolved": "26%"}, "refractive index": {"bar": "missed, with an error in a change of 4.1% among films, against a bar of 3.5% and 19% for predicting no change", "least_change_taken_as_resolved": "7%"}, "dielectric constant κ": {"bar": "missed, with an error in a change of 37% (45% among films), against a bar of 15% and 90% for predicting no change", "least_change_taken_as_resolved": "57%"}, "Tauc gap": {"bar": "missed, with an error in a change of 23%, against a bar of 9% and 39% for predicting no change", "least_change_taken_as_resolved": "26%"}, "mean bond length": {"bar": "missed, with an error in a change of 2.7% among films, against a bar of 2% and 22% for predicting no change", "least_change_taken_as_resolved": "4%"}, "mean coordination number": {"bar": "missed, with an error in a change of 13% (15% among films), against a bar of 10% and 69% for predicting no change", "least_change_taken_as_resolved": "17%"}}}, "atoms_in_the_cell": {"Al": 19, "B": 12, "O": 60, "Y": 9}, "density_g_per_cm3": 3.288, "youngs_modulus_gpa": 97.342, "mean_coordination": 4.4, "mean_bond_length_angstrom": 1.854, "formation_energy_ev_per_atom": -3.19, "bulk_modulus_gpa": 76.388, "shear_modulus_gpa": 37.799, "failures": [], "structure_from_the_learned_potential": {"cubic_cell_side_angstrom": 10.681, "positions_angstrom": {"Al": [[9.511, 8.327, 0.054], [1.01, 0.255, 2.309], [7.202, 0.868, 10.626], [8.093, 3.626, 10.303], [7.64, 2.528, 4.646], [6.211, 0.034, 2.864], [0.283, 1.142, 6.639], [1.686, 7.629, 10.563], [10.23, 3.484, 8.277], [4.285, 8.659, 9.782], [3.173, 8.865, 2.226], [7.325, 2.01, 7.666], [6.168, 10.138, 6.382], [9.064, 1.829, 2.241], [4.705, 0.849, 8.792], [1.012, 2.521, 0.389], [0.315, 3.878, 3.006], [4.239, 6.17, 3.216], [5.953, 4.857, 8.671]], "B": [[9.3, 0.041, 9.041], [6.718, 7.808, 3.613], [6.883, 8.952, 0.589], [2.562, 4.58, 1.702], [9.105, 4.301, 4.433], [2.725, 2.296, 7.739], [3.467, 6.024, 9.535], [8.529, 6.084, 9.56], [4.978, 2.397, 3.545], [2.451, 2.281, 3.823], [8.842, 7.378, 4.922], [4.436, 9.794, 4.278]], "O": [[2.204, 1.181, 3.166], [0.527, 2.625, 9.446], [5.45, 5.824, 7.112], [9.183, 3.1, 3.629], [5.41, 8.685, 7.028], [4.491, 9.853, 2.85], [8.065, 4.298, 5.227], [8.137, 2.172, 0.719], [2.424, 3.46, 0.894], [1.198, 8.496, 9.118], [9.236, 7.269, 9.313], [1.41, 0.809, 0.636], [7.929, 1.578, 6.059], [7.653, 1.144, 3.354], [1.467, 3.193, 4.166], [5.881, 8.605, 10.435], [0.11, 5.103, 7.886], [3.649, 8.966, 4.922], [1.432, 5.11, 2.302], [9.658, 8.052, 4.075], [3.822, 7.21, 8.87], [5.862, 0.791, 7.5], [8.013, 0.566, 9.049], [3.734, 10.118, 9.013], [1.954, 1.21, 7.37], [5.428, 10.65, 4.779], [10.232, 5.086, 4.181], [7.764, 9.436, 6.267], [5.704, 7.107, 3.06], [7.497, 7.11, 4.603], [3.952, 5.637, 4.855], [10.51, 2.905, 1.628], [3.884, 4.856, 2.006], [10.589, 2.841, 6.664], [9.712, 9.975, 10.116], [0.23, 7.646, 0.902], [0.094, 0.101, 5.339], [7.977, 8.219, 0.833], [9.979, 0.384, 2.54], [1.53, 9.321, 2.613], [1.661, 6.716, 6.203], [6.85, 10.301, 1.128], [6.126, 3.364, 7.677], [8.983, 5.135, 10.415], [7.393, 5.968, 8.796], [6.422, 4.065, 10.309], [4.282, 4.94, 9.457], [3.09, 8.631, 0.456], [5.974, 3.012, 4.279], [2.33, 6.03, 10.284], [3.755, 2.645, 4.179], [2.892, 3.405, 6.952], [2.946, 7.244, 2.789], [8.54, 3.056, 8.669], [10.226, 0.293, 8.073], [9.203, 7.031, 6.185], [5.195, 1.742, 2.386], [5.62, 1.381, 10.173], [7.022, 9.118, 3.419], [3.468, 2.124, 8.905]], "Y": [[1.518, 10.67, 9.304], [1.218, 4.56, 6.02], [0.15, 7.222, 7.639], [8.947, 10.224, 4.553], [7.128, 7.351, 7.017], [0.761, 7.283, 3.044], [4.865, 4.007, 5.969], [4.609, 3.168, 0.328], [3.791, 7.331, 6.407]]}}, "structure_relaxed_by_dft": {"cubic_cell_side_angstrom": 10.666, "positions_angstrom": {"Al": [[9.503, 8.318, 0.061], [1.007, 0.251, 2.3], [7.189, 0.863, 10.612], [8.091, 3.623, 10.302], [7.637, 2.518, 4.636], [6.196, 0.039, 2.854], [0.282, 1.143, 6.615], [1.681, 7.623, 10.56], [10.215, 3.481, 8.256], [4.277, 8.647, 9.76], [3.17, 8.856, 2.217], [7.319, 2.003, 7.657], [6.175, 10.128, 6.372], [9.049, 1.829, 2.236], [4.698, 0.85, 8.774], [1.004, 2.517, 0.378], [0.304, 3.881, 3.003], [4.247, 6.155, 3.194], [5.943, 4.842, 8.677]], "B": [[9.279, 0.045, 9.014], [6.712, 7.792, 3.592], [6.874, 8.931, 0.591], [2.55, 4.581, 1.685], [9.081, 4.308, 4.45], [2.72, 2.298, 7.727], [3.459, 6.006, 9.546], [8.518, 6.078, 9.568], [4.974, 2.391, 3.544], [2.445, 2.277, 3.818], [8.822, 7.361, 4.919], [4.424, 9.795, 4.278]], "O": [[2.201, 1.183, 3.147], [0.525, 2.618, 9.419], [5.443, 5.817, 7.121], [9.154, 3.105, 3.623], [5.412, 8.674, 7.016], [4.485, 9.842, 2.844], [8.045, 4.287, 5.251], [8.132, 2.162, 0.714], [2.407, 3.459, 0.88], [1.199, 8.477, 9.102], [9.222, 7.264, 9.302], [1.4, 0.804, 0.626], [7.931, 1.569, 6.053], [7.64, 1.146, 3.342], [1.457, 3.189, 4.161], [5.874, 8.597, 10.408], [0.12, 5.101, 7.877], [3.631, 8.969, 4.923], [1.426, 5.11, 2.306], [9.642, 8.041, 4.075], [3.797, 7.193, 8.863], [5.853, 0.791, 7.483], [7.987, 0.573, 9.025], [3.728, 10.1, 8.981], [1.943, 1.213, 7.351], [5.43, 10.643, 4.774], [10.211, 5.087, 4.182], [7.772, 9.417, 6.263], [5.716, 7.081, 3.013], [7.478, 7.098, 4.594], [3.97, 5.64, 4.842], [10.495, 2.899, 1.627], [3.879, 4.843, 1.999], [10.575, 2.845, 6.641], [9.686, 9.961, 10.091], [0.231, 7.645, 0.912], [0.111, 0.109, 5.304], [7.966, 8.193, 0.84], [9.958, 0.377, 2.524], [1.533, 9.307, 2.617], [1.651, 6.715, 6.16], [6.843, 10.282, 1.129], [6.116, 3.351, 7.678], [8.978, 5.132, 10.428], [7.376, 5.953, 8.808], [6.417, 4.043, 10.307], [4.276, 4.924, 9.457], [3.086, 8.627, 0.451], [5.976, 3.005, 4.274], [2.337, 6.02, 10.322], [3.752, 2.639, 4.184], [2.896, 3.408, 6.939], [2.958, 7.233, 2.773], [8.53, 3.061, 8.658], [10.204, 0.297, 8.043], [9.183, 6.997, 6.18], [5.189, 1.735, 2.382], [5.604, 1.364, 10.164], [7.008, 9.107, 3.411], [3.457, 2.118, 8.898]], "Y": [[1.517, 10.653, 9.28], [1.232, 4.562, 6.009], [0.15, 7.217, 7.618], [8.941, 10.213, 4.534], [7.123, 7.337, 7.036], [0.771, 7.273, 3.072], [4.877, 4.007, 5.964], [4.595, 3.153, 0.334], [3.781, 7.329, 6.395]]}}, "run_times": ["melt and quench on the learned potential PET-MAD-S 1.6 (with VASP's single points, to correct its pressure), 6 runs (100 atoms): 7,462 to 7,726 s each on 4 vCPUs (AMD EPYC).", "r²SCAN+rVV10 relaxation in VASP, 6 runs (100 atoms): 252 to 440 s each on 16 vCPUs (AMD EPYC).", "r²SCAN response to a field in VASP, 4 runs (100 atoms): 1,073 to 1,532 s each on 16 vCPUs (AMD EPYC, Intel Xeon).", "r²SCAN+rVV10 force constants in VASP, 4 runs (100 atoms): 244 to 548 s each on 16 vCPUs (AMD EPYC, Intel Xeon).", "r²SCAN+rVV10 elastic constants in VASP, 5 runs (100 atoms): 565 to 1,120 s each on 16 vCPUs (AMD EPYC, Intel Xeon).", "HSE06 levels in VASP, 4 runs (100 atoms): 105 to 192 s each on 16 vCPUs (AMD EPYC, Intel Xeon).", "r²SCAN optical spectrum in VASP, 4 runs (100 atoms): 488 to 763 s each on 16 vCPUs (AMD EPYC).", "r²SCAN+rVV10 elastic constants in VASP, with no result: 696 s on 16 vCPUs (Intel Xeon)."]}